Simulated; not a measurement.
{"formula": "TlCuGaF6", "space_group": "C2", "property": "magnetic ground state among collinear orders", "method": {"name": "r²SCAN+U (U = 3 eV on Cu)", "program": "dft", "known_error": "It can choose the wrong order, or give one to a crystal that really has none, and on three antiferromagnets of divalent Cu in our tests, r²SCAN with a U made the strongest coupling 1.3 to 1.9 times the measured one. Its competing phases and elements may have used any of our builds. Put on one zero, their energies agreed within 0.13 meV per atom in nine of ten, but about one magnetic run in fifty ended in another state."}, "notes": ["The moments are spins alone, and a site's is that within a sphere whose radius is about 0.4 of its atom's shortest bond.", "A label such as F1 counts that element's sites, in the structure's order.", "The values with spin–orbit coupling rest on a further run, with no atom moved and the spins started along c. All the others leave it out.", "In our tests on five chlorides and bromides, the gap in r²SCAN with a U was up to 1.5 eV too narrow. We have tested no fluoride, whose gap may be several eV too narrow.", "Where Cu is beyond divalent, the gap and the moments can be false: r²SCAN with a U gave both to LaCuO₃, whose films are paramagnetic metals (Wang et al., arXiv:2504.07369, 2025)."], "caution": "Some of these results are doubtful; see the notes after them.", "structure": {"cell": {"a": 5.4, "b": 8.862, "c": 6.056, "beta": 91.6}, "sites": [["Tl", "2a", 0, 0, 0], ["Cu", "2b", 0, 0.672, 0.5], ["Ga", "2b", 0, 0.3351, 0.5], ["F", "4c", 0.1175, 0.5031, 0.6764], ["F", "4c", 0.1569, 0.2012, 0.6943], ["F", "4c", 0.1971, 0.8222, 0.6594]], "relaxed_in": "r²SCAN+U (U = 3 eV on Cu)", "starting_structure": "a calculated one from the Alexandria database"}, "values": {"magnetic_order": "ferromagnetic", "kind_of_order_is_decided_in_this_method": false, "net_moment_μB_per_formula_unit": 1.0, "magnetisation_T": 0.08, "site_moments_μB": {"Cu": 0.81, "F1": 0.05, "F3": 0.04}, "with_spin_orbit": {"sizes_of_spin_moments_μB": {"Cu": 0.81}, "net_spin_moment_μB_per_formula_unit": 1.0}, "without_it_on_the_same_k_points": {"sizes_of_spin_moments_μB": {"Cu": 0.81}, "net_spin_moment_μB_per_formula_unit": 1.0}, "list_of_orders": [{"order": "spins opposed in none of the Cu–Cu pairs at 5.19 Å and all at 6.06 Å", "energy_meV_per_magnetic_atom": 0.0}, {"order": "parallel spins", "energy_meV_per_magnetic_atom": 0}, {"order": "spins opposed in half of the Cu–Cu pairs at 5.19 Å and none at 6.06 Å", "energy_meV_per_magnetic_atom": 0.1}, {"order": "spins opposed in all of the Cu–Cu pairs at 5.19 Å and all at 6.06 Å", "energy_meV_per_magnetic_atom": 0.1}]}, "ground_state": {"method": "r²SCAN+U", "program": "dft", "energy_above_hull_meV_per_atom": 26}, "notes_on_the_results": {"notes": ["By their coarse meshes of k-points, the list's energies can be several meV off.", "The lowest orders that were compared lie within 1 meV per magnetic atom of each other, so in this method the crystal would order only below about 10 K, if at all, unless other pairs of spins couple more strongly.", "The magnetic order is undecided, since the lowest states are too close to rank with confidence. One of them has opposed spins and no net moment, and the values are for another.", "This is the lowest state found from seven collinear starts. The list's distances and energies, per Cu, are from rougher runs with fewer k-points, on the structure relaxed from parallel spins. With the full k-points, and relaxed only where that promised a gain, the best other state lies within 0.1 meV per Cu of it. In the rougher runs, an opposed order at +0.1 meV per Cu has a gap in r²SCAN+U that is 0.05 eV wider than parallel spins'. The list leaves out further states, from +0.1 up.", "The electrons with a U may settle in several states, and this is the lowest that a search found in this cell."]}}